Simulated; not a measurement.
{"formula": "Sr3AgAl3", "space_group": "C2/m", "property": "plasma frequency and Fermi velocity", "method": {"name": "r²SCAN", "program": "The DFT code and BoltzTraP2 26.3.1", "known_error": "In our tests on 28 metals, its plasma frequencies missed the measured ones by 13% in the median and were mostly too high, most of all in the magnets Fe and FeSn, at 1.7 and 2.6 times the measured."}, "notes": ["BoltzTraP2 interpolated the bands from 1030 irreducible k-points. The sums over the Fermi surface are at 300 K, without spin–orbit coupling. The plasma frequency is Drude's, unscreened. All electrons are taken to have one mean free path λ, which isn't calculated. Correlations that make electrons heavier are left out."], "values": {"plasma_frequency_eV": 2.6, "rms_fermi_velocity_1e5_m_per_s": 3.32, "resistivity_times_mean_free_path_1e-16_ohm_m2": 25.8, "lowest_plasma_frequency_eV": 1.85, "highest_plasma_frequency_eV": 2.91, "resistivity_times_mean_free_path_along_best_axis_1e-16_ohm_m2": 20.8, "resistivity_times_mean_free_path_along_worst_axis_1e-16_ohm_m2": 47.4}, "structure": {"cell": {"a": 11.318, "b": 4.949, "c": 15.75, "beta": 109.62}, "sites": [["Sr", "4i", 0.0267, 0, 0.2674], ["Sr", "4i", 0.1812, 0, 0.5758], ["Sr", "4i", 0.3439, 0, 0.8829], ["Ag", "4i", 0.3496, 0, 0.0993], ["Al", "4i", 0.0932, 0, 0.9623], ["Al", "4i", 0.3282, 0, 0.2655], ["Al", "4i", 0.4853, 0, 0.58]], "relaxed_in": "r²SCAN", "starting_structure": "a calculated one from the Alexandria database"}, "ground_state": {"method": "r²SCAN", "program": "dft", "energy_above_hull_meV_per_atom": 75, "magnetic_order": "none"}, "notes_on_the_results": {"notes": ["The plasma frequency is 2.91 eV at 5° from c, 2.90 along b and 1.85 at 5° from the normal to the bc plane, with a root mean square of 2.60. On their own k-mesh, these sums have 0.70 states per eV and atom at the Fermi level.", "The resistivity times λ is 20.8 × 10⁻¹⁶ Ω m² at 7° from c, 21.2 along b and 47.4 at 7° from the normal to the bc plane, with a harmonic mean of 25.8."]}, "run_times": {"this_property": ["r²SCAN single point with band energies, 7 runs (14 atoms, 120 k-points): from 13 s (bands at 148 k-points) to 56 s (bands at 1,030 k-points) on 16 vCPUs (AMD EPYC), summing to 3.8 min.", "BoltzTraP2, band interpolation and Boltzmann transport, 4 runs (14 atoms, 9 bands): from 3 s (61 irreducible k-points) to 8 s (1,030 irreducible k-points) on 4 vCPUs (AMD EPYC), summing to 19 s.", "Together these used 62 vCPU-minutes."]}}